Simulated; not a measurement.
{"property": "capture of carriers at a defect's level", "host": "wurtzite GaN", "formula": "GaN", "space_group": "P6_3mc", "defect": "Ru on a site of Ga", "symbol": "Ru_Ga", "level": "(0/-1)", "method": "Every value is calculated by DFT, and not measured, in our plane-wave PAW DFT code. Each is under its method's name: the screened hybrid HSE06; DD-r²SCAN, which is r²SCAN with a share of 1/ε∞ = 0.184 of unscreened exact exchange; the middle-range hybrid HISS; or plain r²SCAN, whose gap is too narrow. The cell has 156 sites, on r²SCAN's lattice, with one mean-value k-point and smooth cutoffs centred on 480 eV (HSE06 and HISS) and 510 eV (DD-r²SCAN and r²SCAN). Each charge's start came from a search of many sites, shapes and spins in r²SCAN and HSE06. HSE06 relaxed those starts. To find two states that a downhill path joins, one charge's structure is then given the other charge and relaxed. Each method relaxed both states at those spins, and followed each along the line through the minima, with closed shells kept unpolarised. Lower electronic states were searched for at both minima's structures, and not at the other points. The points take a looser SCF tolerance than the default, which moved a test's energy by under 0.2 meV. Where the carrier leaves its orbital on the defect, the difference of the two curves is extended as a straight line. Levels have Kumagai and Oba's correction (Phys. Rev. B 89, 195205), and count from that method's own band edges. The ions beyond the cell are added, as a second vibration that a point charge displaces, to the relaxation energies, Huang–Rhys factors, light, barriers and cross-sections. Cross-sections follow Alkauskas, Yan and Van de Walle (Phys. Rev. B 90, 075202), on each method's anharmonic curves. All take HSE06's electron–phonon coupling with the bands within 26 meV of the edge, uncorrected for the cell's charge, and a point charge's Sommerfeld factor at HSE06's harmonic mean mass. That analysis is by our own code. There is no spin–orbit coupling, dispersion term, vibrational entropy or narrowing of the gap by vibrations.", "lab_check": {"result": "This kind missed most of the marks that were set before it was compared with measurements. Only its levels passed. The figures are HSE06's, mostly for Si, Ge and GaN, and no gate oxide or silicon nitride was checked.", "levels": "Passed in HSE06 and DD-r²SCAN, and missed in the other two. 55 of 57 were found, and missed by 0.13 eV on average (10% of the gap), and by up to 0.67. DD-r²SCAN's missed by 0.13, HISS's by 0.18 and r²SCAN's by 0.28. Differences within a host missed by 0.14 eV, which is 90% of their mean size, though those over 0.2 eV had the right sign in 93% of pairs. The only three in oxides (Ga₂O₃ and ZnO) were all about 0.4 eV too shallow (34 to 71% of their depth). HSE06's gaps of GaN and AlN are 8% too narrow, and the other hybrids' 5 to 16% too wide. Oxides' gaps may be further off.", "relaxation_energies": "Missed. 20 were too large by 0.17 eV on average (53% of the measured mean), as an offset and not a factor, and the other hybrids' were larger still. In GaN about 0.07 eV of that comes from how the measured ones are defined. Changes within a host were good to 28%, and those over 0.1 eV had the right sign in 96% of pairs. Ten phonon energies were 37% too low, largely as they leave out the ions beyond the cell.", "light": "Missed. All 16 energies were too low, by 0.45 eV on average (17%; DD-r²SCAN's missed by 12% and HISS's by 11%) and by up to 1.3 in ZnO, though changes over 0.2 eV within a host all had the right sign. Ten widths in GaN were within 11% on average, but their order was unreliable.", "cross_sections": "Missed badly. 30 of 44 got a value. The 16 that release under three times their relaxation energy were off by a median factor of 10, and by up to 10⁵. The other 14 were off by a median factor of about 6,000, and by up to 10¹⁰ or more, nearly all too low, as were all 7 at attractive centres.", "barriers": "Missed. The cross-sections' own had a value for only 11, which missed by 0.02 eV on average, or as much as their size. Of the 16 classical barriers on the curves, 8 were under 0.1 eV, and the rest were 0.12 to 2.3 eV. So a high barrier or a small cross-section here doesn't show that the real capture is slow."}, "known_error": "A random sample, of 69 levels of 25 defects, was repeated in HSE06 in a cell about twice as large, at one k-point. In gaps over 2 eV the levels moved by 0.3% of the gap on average, the relaxation energies by 1.5% of their mean and the barriers by 5% of theirs. In narrower gaps those were 1.3%, 7% and 27%, the last mostly in a few cases. Cross-sections typically moved under twofold, but at worst by over 10⁵ (in Ge). By the later, fuller set of those repeats, about one in nine distances between the minima, and one in seven Huang–Rhys factors, moved by 10% or more. Searching 26 crossings in all coordinates changed their barriers by about 20% of their mean, and lowered 5 by over 0.1 eV. In a small cell, VASP's HSE06 repeated 172 sums of the two relaxation energies to 0.3% of their mean in the wider gaps, and to 0.5% in the narrower. In one more it ended in another electronic state, and was 55% higher. A barrier that rests on an extended curve is rough. Searching 47 defects again, with three times the random moves, found a state that was over 0.1 eV lower at 5 of their 154 stable charges (3%), all in oxides.", "definitions": "Q is the mass-weighted distance along the straight line from the higher charge's minimum (x = 0) to the lower's (x = 1). A charge's relaxation energy is its energy at the other's structure above its own minimum. Its phonon energy is from the cell's curvature along Q about that minimum, and its Huang–Rhys factor counts the phonons in its relaxation. A barrier on the curves is the least classical energy at which the two states meet, with the carrier at its band's edge. Tunnelling or a crossing off the line can make a real activation energy far lower, and a repulsive centre's field adds to it. Marcus's is (released − λ)²/4λ, for the mean relaxation energy λ, where the two are within twofold. A capture is inverted if it releases more than the final charge's relaxation energy. Light's energies are vertical ones, between the level and that band's edge. They're given where they lie in the gap and both charges keep the carrier on the defect, and don't show that it glows. A width is at half height, for a Gaussian. It takes one vibration along the line for all those in the cell, and so is narrower than they would give wherever soft and stiff ones both take part. A cross-section is for direct capture by many phonons alone, into one final structure, and is the coefficient over √(3kT/m), with the density-of-states mass. It leaves out capture through excited or hydrogen-like states, other vibrations, Auger capture and light, so a real one can be far larger. The carrier is taken to be in its band, though many oxides trap holes by themselves. A host's atom between the sites, with an empty site beside it, has sometimes just swung aside by about 1 Å, with its bonds whole. A small v is a vacancy.", "notes_with_values_in_HSE06_unless_they_name_another_method": ["Some of these results are doubtful; see the notes after them."], "band_gap_eV": {"HSE06": 3.21, "DD-r²SCAN": 3.69, "HISS": 4.06, "r²SCAN": 2.36}, "level_above_valence_band_eV": {"HSE06": 3.03, "DD-r²SCAN": 3.19, "HISS": 3.24, "r²SCAN": 2.59}, "distance_between_the_minima_u½Å": {"HSE06": 1.41, "DD-r²SCAN": 1.95, "HISS": 1.4, "r²SCAN": 2.08}, "longest_move_of_an_atom_Å": {"HSE06": 0.17, "DD-r²SCAN": 0.18, "HISS": 0.18, "r²SCAN": 0.17}, "part_of_each_relaxation_energy_from_ions_beyond_the_cell_eV": 0.14, "states": [{"charge": 0, "net_spin_μB": 1, "relaxation_energy_eV": {"HSE06": 0.64, "DD-r²SCAN": 0.66, "HISS": 0.71, "r²SCAN": 0.57}, "phonon_energy_meV": {"HSE06": 47, "DD-r²SCAN": 35, "HISS": 51, "r²SCAN": 30}, "Huang_Rhys_factor": {"HSE06": 12.0, "DD-r²SCAN": 16.0, "HISS": 13.0, "r²SCAN": 16.0}}, {"charge": -1, "net_spin_μB": 2, "structure_in_HSE06": "One Ru lies on a 4-fold site of Ga, with 4 N at 2.07 to 2.13 Å.", "relaxation_energy_eV": {"HSE06": 0.62, "DD-r²SCAN": 0.64, "HISS": 0.72, "r²SCAN": 0.52}, "phonon_energy_meV": {"HSE06": 44, "DD-r²SCAN": 34, "HISS": 48, "r²SCAN": 29}, "Huang_Rhys_factor": {"HSE06": 12.0, "DD-r²SCAN": 16.0, "HISS": 13.0, "r²SCAN": 15.0}}], "electron_capture": {"reaction": "Ru_Ga(0) + e⁻ → Ru_Ga(-1)", "centre": "neutral", "energy_released_eV": {"HSE06": 0.19, "DD-r²SCAN": 0.5, "HISS": 0.82, "r²SCAN": -0.22}, "barrier_on_the_curves_eV": {"HSE06": 0.08, "DD-r²SCAN": 0.01, "HISS": 0.0}, "Marcus's_barrier_eV": {"HSE06": 0.08, "DD-r²SCAN": 0.01, "HISS": 0.0, "r²SCAN": 0.27}, "emitted_light_eV": {"HISS": 0.11}, "absorbed_light_that_frees_the_carrier_eV": {"HSE06": 0.82, "DD-r²SCAN": 1.15, "HISS": 1.53, "r²SCAN": 0.35}, "direct_multiphonon_cross_section_at_300_K_cm²": {"HSE06": 1.3e-17, "r²SCAN": 4.9e-20}, "in_HSE06": {"coupling_eV_per_u½Å": 0.022, "coupling_taken_at": "Ru_Ga(0)", "Sommerfeld_factor_at_300_K": 1.0, "coefficient_at_300_K_cm³_per_s": 3.4e-10, "cross_section_cm²": {"150 K": 8.4e-18, "450 K": 1.8e-17}, "its_activation_energy_near_300_K_eV": 0.02}}, "hole_capture": {"reaction": "Ru_Ga(-1) + h⁺ → Ru_Ga(0)", "centre": "attractive", "energy_released_eV": {"HSE06": 3.03, "DD-r²SCAN": 3.19, "HISS": 3.24, "r²SCAN": 2.59}, "barrier_rests_on_an_extended_curve_in": "HSE06, DD-r²SCAN, HISS and r²SCAN", "Marcus's_barrier_eV": {"HSE06": 2.3, "DD-r²SCAN": 2.49, "HISS": 2.23, "r²SCAN": 1.91}, "emitted_light_eV": {"HSE06": 2.39, "DD-r²SCAN": 2.54, "HISS": 2.52, "r²SCAN": 2.02}, "absorbed_light_that_frees_the_carrier_eV": {"HISS": 3.95}, "doubts_on_the_cross_section": "In HSE06 the capture releases over three times its relaxation energy, where one vibration gives far too little, and other routes usually take over. An attractive centre often captures much faster through its hydrogen-like states.", "direct_multiphonon_cross_section_at_300_K_cm²": {"HSE06": "under 1e-24", "DD-r²SCAN": "under 1e-24", "HISS": "under 1e-24", "r²SCAN": "under 1e-24"}, "in_HSE06": {"coupling_eV_per_u½Å": 0.01, "coupling_taken_at": "Ru_Ga(0)", "Sommerfeld_factor_at_300_K": 12.0}}, "agreement_between_methods": {"the_level_lies": {"in the gap's upper half": "HSE06, DD-r²SCAN and HISS", "outside the gap": "r²SCAN"}, "the_lower_barrier_on_the_curves_is": {"the electron's": "HSE06, DD-r²SCAN, HISS and r²SCAN"}, "the_electron's_capture_is": {"not inverted": "HSE06, DD-r²SCAN and r²SCAN", "inverted": "HISS"}, "the_hole's_capture_is": {"inverted": "HSE06, DD-r²SCAN, HISS and r²SCAN"}, "range_of_λ_among_the_hybrids_as_percent_of_its_mean": 13}, "atoms_in_HSE06": {"orbital_that_takes_the_carrier": "By Löwdin's projections at x = 0.5 and one k-point, which can make like atoms differ, it has 57% on Ru1 (mostly d), 14% on N1 (mostly p), 6% on N2 (mostly p) and 6% on N3 (mostly p), and 2% on the half of the atoms that is furthest from the defect.", "bonds_and_near_distances_that_change_most_Å_from_0_to_-1": ["N1–Ru1 2.001 → 2.124", "N2–Ru1 2.031 → 2.127", "N3–Ru1 2.031 → 2.126", "N1–Ga2 1.945 → 1.887", "Ga3–N1 1.944 → 1.887", "Ga1–N2 1.943 → 1.888"], "columns": "atom | place at x = 0, in Å from the defect's middle | move to x = 1, in Å | moments at x = 0 and 1, in μB | Bader charges likewise", "nearest_atoms": ["Ru1 | 0.00 0.00 0.00 | 0.05 0.03 0.02 | 0.68 1.44 | 1.12 0.84", "N1 | 1.67 0.96 -0.54 | 0.15 0.09 -0.03 | 0.03 0.08 | -1.51 -1.63", "N2 | 0.09 -1.95 -0.55 | -0.05 -0.06 -0.02 | 0.06 0.08 | -1.57 -1.63", "N3 | -1.65 1.06 -0.55 | -0.08 -0.01 -0.02 | 0.06 0.08 | -1.57 -1.63", "Ga1 | -1.55 -2.76 0.11 | -0.01 0.01 -0.01 | 0.00 0.03 | 1.68 1.69", "Ga2 | 1.63 2.79 0.11 | 0.02 0.01 0.00 | 0.01 0.03 | 1.69 1.69", "Ga3 | 3.24 0.01 0.11 | 0.02 0.02 0.00 | 0.01 0.02 | 1.69 1.69"]}, "curves_in_HSE06": {"columns": "x | Q in u½Å | the cell's energy in eV above its own minimum, of Ru_Ga(0) | of Ru_Ga(-1). Brackets mark a point that the curve leaves out, as one charge's electrons are changing their state there or before it, and a dash one that wasn't obtained.", "points": ["-2.10 | -2.96 | 2.601 | –", "-1.56 | -2.20 | 1.409 | –", "-1.04 | -1.47 | 0.611 | (1.594)", "-0.52 | -0.73 | 0.148 | 1.088", "0.00 | 0.00 | 0.000 | 0.475", "0.25 | 0.35 | 0.033 | 0.266", "0.50 | 0.71 | 0.128 | 0.118", "0.75 | 1.06 | 0.283 | 0.029", "1.00 | 1.41 | (0.492) | 0.000", "1.55 | 2.18 | (1.037) | 0.135", "2.16 | 3.04 | (1.932) | 0.589", "2.80 | 3.95 | (3.168) | 1.385", "3.50 | 4.95 | – | 2.582"]}, "host_crystal": {"primitive_cell_Å": ["3.1839 0.0000 0.0000", "-1.5920 2.7574 0.0000", "0.0000 0.0000 5.1846"], "supercell_matrix": [[3, -1, 1], [-2, -3, 2], [1, -2, -2]], "nearest_image_Å": 12.6, "means_over_directions_in_r²SCAN": {"optical_permittivity": 5.43, "static_permittivity": 9.95, "mean_longitudinal_optical_phonon_meV": 91}, "masses_of_one_band_and_valley_in_HSE06": {"electron": {"density_of_states": 0.2, "harmonic_mean": 0.2}, "hole": {"density_of_states": 1.4, "harmonic_mean": 0.51}}}, "notes_on_the_results": {"notes_with_values_in_HSE06_unless_they_name_another_method": ["This Ru_Ga(-1) lies 0.06 eV above the lowest that was found at that charge, which has a net spin of 4 μB against this one's 2. The level between the two charges' lowest states is at 2.96 eV from the valence band's edge.", "At its own structure Ru_Ga(-1) has a lower electronic state than the one whose values are given: by 0.07 eV in DD-r²SCAN (net spin 4 μB) and 0.03 eV in HISS (net spin 4 μB).", "One carrier changes the net spin by only 1 μB, so no single capture joins the two charges' lowest states.", "In HSE06, DD-r²SCAN, HISS and r²SCAN the carrier changes its orbital on the defect between the minima. The curves keep to one orbital, so barriers beyond that change are less sure.", "In r²SCAN the level lies outside the gap, so one of the two charges would give up its carrier to a band."]}, "run_times": ["HSE06 relaxation and search for lower electronic states in our DFT code, 4 runs (156 atoms): 48 to 69 s each on one H200.", "HSE06 in our DFT code: both charges' relaxations, the points of both curves, and the searches for lower electronic states (156 atoms): 436 s on one H100.", "HSE06 relaxation of the perfect supercell, and band edges in the primitive cell, in our DFT code (156 atoms): 19 s on one H200.", "HSE06 electron–phonon couplings with the band edges in our DFT code (156 atoms): 180 s on one H200.", "DD-r²SCAN in our DFT code: both charges' relaxations, the points of both curves, and the searches for lower electronic states (156 atoms): 527 s on one H200.", "DD-r²SCAN relaxation of the perfect supercell, and band edges in the primitive cell, in our DFT code (156 atoms): 17 s on one H200.", "HISS in our DFT code: both charges' relaxations, the points of both curves, and the searches for lower electronic states (156 atoms): 467 s on one H200.", "HISS relaxation of the perfect supercell, and band edges in the primitive cell, in our DFT code (156 atoms): 28 s on one H200.", "r²SCAN in our DFT code: both charges' relaxations, the points of both curves, and the searches for lower electronic states (156 atoms): 1,851 s on 32 vCPUs (Intel Xeon).", "r²SCAN relaxation of the perfect supercell, and band edges in the primitive cell, in our DFT code (156 atoms): 12 s on one H200."]}